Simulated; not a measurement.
{"material": "LaIr₅ on SiGe(001)", "family": "metallic compounds on silicon and germanium", "design": {"semiconductor": "SiGe", "face": "(001)", "contact": "LaIr5"}, "name": "LaIr₅ on SiGe(001)", "semiconductor": "SiGe", "semiconductor_face": "(001)", "contact": "LaIr5", "contact_structure": "relaxed from COD 1523280", "contact_space_group": "P6/mmm", "spin": "none, so any magnetic order is left out", "terminating_element": null, "segregated_element": null, "method": "Periodic cells of alternating semiconductor and contact, each with two interfaces and its own orientation of the contact, which takes the strain. The learned potential PET-MAD chose each cell's endings and arrangement. Our DFT code then relaxed all but the semiconductor's middle in r²SCAN (PAW, 480 eV). A barrier joins r²SCAN's Fermi level to the bulk's HSE06 band edges through the electrostatic potential in that middle, with spin–orbit coupling in the valence edge. It and the interface energy are means of the cell's two interfaces. The interface energy is against the bulk semiconductor and the strained contact, whose strain energy is the learned potential's, at the chemical potentials given, which are in the middle of any range that is left free, and against the pure element for any added atoms. That with no reservoir has each cell at the potentials that favour it least, of those that the two crystals allow. A relaxation has settled once its forces are under 0.12 eV/Å and the next step promises under 0.03 eV, or once they are under 0.35 eV/Å and two steps have gained under 0.03 eV.", "check_against_measurements": {"summary": "This method failed its comparison with measurements on such contacts. Against published barriers of 12 compound contacts on Si and Ge, half of them sputtered nitrides and most with one reading, it was 0.30 eV off (root mean square). The difference between two contacts was 0.36 eV off, which is worse than the 0.26 eV of predicting none, and had the right sign in only 7 of 18 pairs that differ by 0.2 eV or more. Three of the nitrides, including the worst miss, had an amorphous layer at the interface, which the calculation lacks, but it fails without them too. SiGe and interface energies are unchecked. So these values are this method's, and aren't known to be a real contact's.", "properties": {}}, "notes": ["every interface is clean and at 0 K; the search lets the outer 3 to 4 Å of each crystal mix, which for a reactive metal can take up most or all of the contact, as that may be only 11 Å thick", "the search is short and can miss the lowest arrangement, and the barriers have no image lowering or band bending", "the k-mesh is shifted to leave out the zone's centre, so states at a band's very edge aren't sampled; a negative barrier means that the Fermi level lies in the band, and its size is rough", "VASP supplied the band edges' small steps from the k-mesh to the true extrema, and the spin–orbit shift", "SiGe is an ordered crystal, which stands for the alloy with equal parts"], "caution": "Some of these results are doubtful; see the notes after them.", "electron_barrier_eV": 0.55, "hole_barrier_eV": 0.48, "hse06_band_gap_eV": 1.03, "interface_energy_J_per_m2": -1.26, "interface_energy_with_no_reservoir_J_per_m2": -0.95, "values_are": "means over the cells", "cells_without_a_result": 0, "barrier_standard_error_eV": 0.1, "barrier_standard_error_is": "from the 0.14 eV by which such a contact's cells usually scatter", "chemical_potentials_against_the_elements_eV": {"Si": 0.01, "Ge": 0.01, "La": -0.96, "Ir": -0.18}, "cells": [{"contact_face": "(0001)", "contact_strains_percent": [3.6, -0.3], "area_angstrom2": 76.9, "formula": "Ge40Ir55La14Si46", "electron_barrier_eV": 0.62, "hole_barrier_eV": 0.41, "interface_energy_J_per_m2": -1.38, "depth_of_the_deepest_atom_whose_bonding_differs_from_the_bulks_angstrom": 4.0, "k_mesh": [6, 2, 1], "largest_force_eV_per_angstrom": 0.11, "relaxation_settled": true, "thickest_mixed_layer_angstrom": 2.9, "contact_atoms": 69, "contact_atoms_over_3.6_angstrom_from_the_semiconductors": 36, "structure_from_the_learned_potential": {"lattice_angstrom": [[3.921, 3.921, 0.0], [-11.762, 7.841, 0.0], [3.916, -2.342, 39.208]], "species": ["Ir", "Ir", "Ir", "Ir", "Ir", "Ir", "Ir", "Ir", "Ir", "La", "La", "Si", "Si", "La", "Si", "Si", "Ir", "Ir", "Ir", "Si", "Ir", "Si", "Ge", "Ge", "Ge", "Ge", "Ge", "Si", "Si", "Si", "Si", "Si", "Ge", "Ge", "Ge", "Ge", "Ge", "Si", "Si", "Si", "Si", "Si", "Ge", "Ge", "Ge", "Ge", "Ge", "Si", "Si", "Si", "Si", "Si", "Ge", "Ge", "Ge", "Ge", "Ge", "Si", "Si", "Si", "Si", "Si", "Ge", "Ge", "Ge", "Ge", "Ge", "Si", "Si", "Si", "Si", "Si", "Ge", "Ge", "Ge", "Ge", "Ge", "Si", "Si", "Si", "Si", "Si", "Ge", "Ge", "Ge", "Ge", "Ge", "Si", "Si", "Si", "Si", "Si", "Ge", "Ge", "La", "Ge", "Ge", "Ge", "Ir", "La", "Ir", "Ir", "Ir", "Si", "Ir", "Ir", "Si", "Si", "Si", "Si", "Ir", "Ir", "Ir", "Ir", "Ir", "Ir", "La", "La", "La", "Ir", "Ir", "Ir", "Ir", "Ir", "Ir", "Ir", "Ir", "Ir", "Ir", "Ir", "Ir", "La", "La", "La", "Ir", "Ir", "Ir", "Ir", "Ir", "Ir", "Ir", "Ir", "Ir", "Ir", "Ir", "Ir", "Ir", "Ir", "Ir", "La", "La", "La", "Ir", "Ir", "Ir"], "cartesian_positions_angstrom": [[-9.266, 9.161, -15.696], [-6.055, 5.964, -15.441], [-2.773, 2.649, -15.446], [-7.304, 11.074, -15.269], [-0.839, 4.643, -15.194], [-3.977, 7.892, -14.934], [-8.57, 6.676, -15.421], [1.831, 3.891, -15.224], [-3.517, 5.206, -14.848], [-0.126, 1.899, -13.935], [-6.346, 8.883, -13.608], [0.844, 5.076, -13.497], [-8.937, 10.443, -13.472], [-1.654, 7.147, -13.18], [-2.385, 3.93, -13.32], [-4.859, 6.282, -13.227], [-9.502, 8.092, -13.246], [-7.19, 5.987, -12.944], [-0.51, 4.162, -11.868], [-7.419, 11.498, -11.819], [-2.501, 2.367, -11.62], [-8.176, 7.543, -11.501], [-3.994, 6.503, -10.596], [-0.042, 2.012, -10.626], [-7.673, 5.209, -10.529], [-7.689, 9.628, -10.273], [-0.258, 5.687, -10.06], [-5.829, 5.892, -9.108], [1.949, 1.964, -9.112], [-1.954, 1.982, -9.05], [-5.682, 9.728, -9.037], [-2.258, 5.972, -8.938], [1.963, 3.908, -7.671], [-9.771, 7.833, -7.694], [-5.876, 7.808, -7.62], [-2.014, 3.933, -7.633], [-5.848, 3.996, -7.595], [0.018, -0.01, -6.275], [-3.914, 7.848, -6.236], [-7.841, 7.849, -6.248], [-0.009, 3.931, -6.269], [-3.922, 3.913, -6.207], [0.0, 1.96, -4.852], [-7.841, 5.881, -4.852], [-7.841, 9.802, -4.852], [0.0, 5.881, -4.852], [-3.921, 5.881, -4.852], [-5.881, 9.802, -3.465], [-1.96, 5.881, -3.465], [-5.881, 5.881, -3.465], [1.96, 1.96, -3.465], [-1.96, 1.96, -3.465], [-9.802, 7.841, -2.079], [-5.881, 3.921, -2.079], [-5.881, 7.841, -2.079], [1.96, 3.921, -2.079], [-1.96, 3.921, -2.079], [-3.921, 7.841, -0.693], [0.0, 3.921, -0.693], [-3.921, 3.921, -0.693], [-7.841, 7.841, -0.693], [0.0, 0.0, -0.693], [-7.841, 5.881, 0.693], [0.0, 5.881, 0.693], [-3.921, 5.881, 0.693], [-7.841, 9.802, 0.693], [0.0, 1.96, 0.693], [-1.96, 5.881, 2.079], [1.96, 1.96, 2.079], [-1.96, 1.96, 2.079], [-5.881, 5.881, 2.079], [-5.881, 9.802, 2.079], [-5.881, 3.921, 3.465], [1.96, 3.921, 3.465], [-1.96, 3.921, 3.465], [-5.881, 7.841, 3.465], [-9.802, 7.841, 3.465], [0.0, 3.921, 4.852], [-7.841, 7.841, 4.852], [0.0, 0.0, 4.852], [-3.921, 3.921, 4.852], [-3.921, 7.841, 4.852], [0.082, 5.892, 6.165], [-7.922, 9.805, 6.28], [0.003, 1.929, 6.27], [-4.004, 5.918, 6.359], [-7.858, 5.853, 6.205], [-5.91, 8.97, 7.384], [-1.843, 6.002, 7.532], [-1.96, 1.932, 7.655], [1.891, 1.952, 7.796], [-6.134, 6.539, 7.77], [-5.009, 4.116, 8.855], [-1.6, 3.961, 8.948], [-11.422, 7.441, 9.208], [-8.314, 7.857, 9.06], [0.959, 4.126, 9.109], [-9.071, 5.348, 9.619], [1.768, 2.007, 10.209], [-3.438, 6.467, 9.935], [-6.552, 5.875, 10.035], [-4.865, 3.921, 11.288], [1.687, 4.578, 11.436], [-0.557, 5.502, 11.353], [-2.127, 3.746, 11.352], [-7.208, 8.626, 11.133], [-0.379, 2.112, 11.345], [-8.81, 6.859, 11.531], [-8.612, 10.443, 12.066], [-5.651, 7.028, 11.985], [-4.807, 8.856, 13.15], [-10.56, 9.824, 13.146], [-6.632, 10.864, 13.092], [-6.149, 5.129, 13.128], [-0.343, 4.121, 13.447], [-3.66, 2.743, 13.327], [-2.861, 6.055, 13.637], [-1.426, 0.941, 14.3], [-7.801, 7.902, 14.176], [-0.206, 5.573, 15.736], [-10.524, 8.255, 15.34], [-5.271, 6.854, 15.172], [-4.76, 4.226, 15.226], [0.477, 2.962, 15.712], [-5.965, 9.635, 15.537], [-7.323, 4.917, 15.523], [-2.158, 3.715, 15.333], [-8.664, 10.21, 15.759], [-3.501, 3.354, 17.605], [-10.286, 9.438, 17.672], [-5.082, 8.111, 17.454], [-2.673, 6.366, 17.568], [-1.643, 0.911, 17.949], [-8.004, 7.504, 17.742], [-5.62, 5.528, 17.457], [-0.978, 3.909, 17.655], [-7.078, 10.899, 17.611], [-0.28, 5.56, 19.573], [-10.651, 8.215, 19.992], [-5.408, 6.901, 19.796], [-4.75, 4.261, 19.699], [0.409, 2.927, 19.65], [-6.077, 9.506, 19.516], [-7.359, 4.93, 19.366], [-2.169, 3.536, 19.996], [-8.707, 10.179, 19.709], [-3.818, 2.803, 21.889], [-10.32, 10.013, 21.933], [-4.801, 8.628, 21.693], [-2.92, 6.081, 21.673], [-1.314, 1.041, 21.984], [-8.055, 7.606, 21.605], [-6.118, 5.19, 21.681], [-0.351, 4.156, 21.94], [-7.081, 10.333, 21.82]]}, "structure_relaxed_in_r2scan": {"lattice_angstrom": [[3.921, 3.921, 0.0], [-11.762, 7.841, 0.0], [3.986, -2.216, 39.162]], "species": ["Ir", "Ir", "Ir", "Ir", "Ir", "Ir", "Ir", "Ir", "Ir", "La", "La", "Si", "Si", "La", "Si", "Si", "Ir", "Ir", "Ir", "Si", "Ir", "Si", "Ge", "Ge", "Ge", "Ge", "Ge", "Si", "Si", "Si", "Si", "Si", "Ge", "Ge", "Ge", "Ge", "Ge", "Si", "Si", "Si", "Si", "Si", "Ge", "Ge", "Ge", "Ge", "Ge", "Si", "Si", "Si", "Si", "Si", "Ge", "Ge", "Ge", "Ge", "Ge", "Si", "Si", "Si", "Si", "Si", "Ge", "Ge", "Ge", "Ge", "Ge", "Si", "Si", "Si", "Si", "Si", "Ge", "Ge", "Ge", "Ge", "Ge", "Si", "Si", "Si", "Si", "Si", "Ge", "Ge", "Ge", "Ge", "Ge", "Si", "Si", "Si", "Si", "Si", "Ge", "Ge", "La", "Ge", "Ge", "Ge", "Ir", "La", "Ir", "Ir", "Ir", "Si", "Ir", "Ir", "Si", "Si", "Si", "Si", "Ir", "Ir", "Ir", "Ir", "Ir", "Ir", "La", "La", "La", "Ir", "Ir", "Ir", "Ir", "Ir", "Ir", "Ir", "Ir", "Ir", "Ir", "Ir", "Ir", "La", "La", "La", "Ir", "Ir", "Ir", "Ir", "Ir", "Ir", "Ir", "Ir", "Ir", "Ir", "Ir", "Ir", "Ir", "Ir", "Ir", "La", "La", "La", "Ir", "Ir", "Ir"], "cartesian_positions_angstrom": [[-9.295, 9.086, -15.615], [-6.071, 5.908, -15.381], [-2.801, 2.622, -15.425], [-7.307, 10.982, -15.178], [-0.872, 4.592, -14.979], [-4.012, 7.856, -14.856], [-8.577, 6.61, -15.316], [1.823, 3.856, -15.289], [-3.557, 5.158, -14.832], [-0.138, 1.87, -13.905], [-6.343, 8.836, -13.455], [0.888, 5.04, -13.474], [-8.96, 10.428, -13.452], [-1.694, 7.093, -13.116], [-2.473, 3.868, -13.25], [-4.867, 6.232, -13.187], [-9.54, 8.052, -13.177], [-7.212, 5.967, -12.919], [-0.542, 4.15, -11.89], [-7.46, 11.497, -11.771], [-2.511, 2.305, -11.579], [-8.238, 7.495, -11.424], [-3.986, 6.449, -10.586], [-0.113, 2.003, -10.579], [-7.666, 5.173, -10.532], [-7.742, 9.621, -10.253], [-0.22, 5.505, -9.981], [-5.832, 5.881, -9.09], [1.908, 1.971, -9.085], [-1.976, 1.99, -8.98], [-5.711, 9.743, -9.048], [-2.232, 5.963, -8.922], [1.964, 3.904, -7.64], [-9.781, 7.832, -7.691], [-5.878, 7.812, -7.626], [-2.015, 3.942, -7.59], [-5.847, 3.99, -7.582], [0.028, -0.018, -6.263], [-3.921, 7.846, -6.237], [-7.848, 7.857, -6.248], [-0.005, 3.931, -6.253], [-3.927, 3.911, -6.193], [0.0, 1.96, -4.852], [-7.841, 5.881, -4.852], [-7.841, 9.802, -4.852], [0.0, 5.881, -4.852], [-3.921, 5.881, -4.852], [-5.881, 9.802, -3.465], [-1.96, 5.881, -3.465], [-5.881, 5.881, -3.465], [1.96, 1.96, -3.465], [-1.96, 1.96, -3.465], [-9.802, 7.841, -2.079], [-5.881, 3.921, -2.079], [-5.881, 7.841, -2.079], [1.96, 3.921, -2.079], [-1.96, 3.921, -2.079], [-3.921, 7.841, -0.693], [0.0, 3.921, -0.693], [-3.921, 3.921, -0.693], [-7.841, 7.841, -0.693], [0.0, 0.0, -0.693], [-7.841, 5.881, 0.693], [0.0, 5.881, 0.693], [-3.921, 5.881, 0.693], [-7.841, 9.802, 0.693], [0.0, 1.96, 0.693], [-1.96, 5.881, 2.079], [1.96, 1.96, 2.079], [-1.96, 1.96, 2.079], [-5.881, 5.881, 2.079], [-5.881, 9.802, 2.079], [-5.881, 3.921, 3.465], [1.96, 3.921, 3.465], [-1.96, 3.921, 3.465], [-5.881, 7.841, 3.465], [-9.802, 7.841, 3.465], [0.0, 3.921, 4.852], [-7.841, 7.841, 4.852], [0.0, 0.0, 4.852], [-3.921, 3.921, 4.852], [-3.921, 7.841, 4.852], [0.079, 5.892, 6.175], [-7.92, 9.8, 6.28], [-0.003, 1.929, 6.258], [-4.002, 5.916, 6.352], [-7.854, 5.865, 6.209], [-5.9, 8.982, 7.371], [-1.852, 6.01, 7.531], [-1.952, 2.005, 7.653], [1.87, 2.1, 7.764], [-6.092, 6.546, 7.749], [-5.018, 4.132, 8.835], [-1.521, 3.994, 8.973], [-11.394, 7.462, 9.18], [-8.288, 7.835, 9.129], [1.029, 4.119, 9.048], [-9.049, 5.295, 9.614], [1.788, 1.951, 10.202], [-3.383, 6.45, 10.012], [-6.525, 5.902, 10.029], [-4.822, 3.916, 11.253], [1.758, 4.593, 11.39], [-0.476, 5.524, 11.384], [-2.098, 3.751, 11.357], [-7.169, 8.605, 11.172], [-0.328, 2.149, 11.36], [-8.782, 6.756, 11.555], [-8.576, 10.438, 12.049], [-5.592, 7.001, 12.031], [-4.735, 8.834, 13.178], [-10.504, 9.798, 13.155], [-6.615, 10.846, 13.125], [-5.996, 5.099, 13.202], [-0.261, 4.176, 13.415], [-3.666, 2.856, 13.399], [-2.789, 6.094, 13.718], [-1.368, 0.945, 14.236], [-7.765, 7.874, 14.16], [-0.137, 5.593, 15.727], [-10.468, 8.26, 15.39], [-5.216, 6.893, 15.234], [-4.7, 4.255, 15.412], [0.571, 2.99, 15.649], [-5.88, 9.662, 15.516], [-7.26, 4.949, 15.541], [-2.052, 3.687, 15.346], [-8.586, 10.202, 15.782], [-3.36, 3.371, 17.633], [-10.275, 9.458, 17.693], [-5.074, 8.183, 17.508], [-2.607, 6.383, 17.616], [-1.587, 0.921, 17.915], [-7.954, 7.544, 17.783], [-5.574, 5.646, 17.509], [-0.863, 3.894, 17.66], [-6.963, 10.896, 17.658], [-0.209, 5.582, 19.62], [-10.606, 8.231, 19.991], [-5.351, 6.915, 19.831], [-4.705, 4.284, 19.651], [0.478, 2.969, 19.724], [-6.033, 9.515, 19.698], [-7.311, 4.934, 19.397], [-2.1, 3.608, 19.975], [-8.633, 10.165, 19.621], [-3.791, 2.902, 21.896], [-10.0, 10.116, 21.91], [-4.629, 8.606, 21.713], [-2.822, 6.104, 21.676], [-1.26, 1.21, 21.927], [-8.01, 7.588, 21.617], [-6.035, 5.191, 21.706], [-0.246, 4.238, 21.948], [-7.376, 10.437, 21.862]]}}, {"contact_face": "(11-20)", "contact_strains_percent": [1.9, -5.4], "area_angstrom2": 76.9, "formula": "Ge45Ir44La12Si49", "electron_barrier_eV": 0.48, "hole_barrier_eV": 0.55, "interface_energy_J_per_m2": -1.15, "rough_electron_barriers_at_the_semiconductors_upper_and_lower_faces_from_the_field_in_its_middle_eV": [0.57, 0.4], "k_mesh": [4, 4, 1], "largest_force_eV_per_angstrom": 0.049, "relaxation_settled": true, "thickest_mixed_layer_angstrom": 3.8, "contact_atoms": 56, "contact_atoms_over_3.6_angstrom_from_the_semiconductors": 26, "structure_from_the_learned_potential": {"lattice_angstrom": [[3.921, 7.841, 0.0], [-7.841, 3.921, 0.0], [2.054, -3.166, 38.137]], "species": ["La", "Ir", "Ir", "Ir", "Ir", "Ir", "La", "Ir", "Ir", "Ir", "Ir", "Ir", "Si", "Si", "Si", "La", "La", "Ir", "Ir", "Ir", "Ge", "Ge", "Ge", "Ge", "Ir", "Ge", "Si", "Si", "La", "Si", "Si", "Si", "Ge", "Ge", "Ge", "Ge", "Ge", "Si", "Si", "Si", "Si", "Si", "Ge", "Ge", "Ge", "Ge", "Ge", "Si", "Si", "Si", "Si", "Si", "Ge", "Ge", "Ge", "Ge", "Ge", "Si", "Si", "Si", "Si", "Si", "Ge", "Ge", "Ge", "Ge", "Ge", "Si", "Si", "Si", "Si", "Si", "Ge", "Ge", "Ge", "Ge", "Ge", "Si", "Si", "Si", "Si", "Si", "Ge", "Ge", "Ge", "Ge", "Ge", "Si", "Si", "Si", "Si", "Si", "Ge", "Ge", "Ge", "Ge", "Ge", "Si", "Si", "Si", "Si", "Si", "Ge", "Ge", "La", "Ge", "Ge", "Ir", "Ir", "Ir", "Si", "Si", "Si", "Ge", "Si", "Ir", "Ir", "Ir", "La", "La", "Si", "Si", "Ir", "Ir", "Ir", "Ir", "Ir", "La", "Ir", "Ir", "Ir", "La", "Ir", "Ir", "Ir", "Ir", "Ir", "Ir", "Ir", "Ir", "Ir", "Ir", "La", "La", "Ir", "Ir", "Ir", "Ir", "Ir", "Ir"], "cartesian_positions_angstrom": [[-2.812, 8.259, -15.169], [0.45, 1.709, -15.231], [-0.156, 6.928, -14.984], [-0.065, 4.284, -15.062], [-2.426, 3.148, -15.199], [2.036, 8.413, -15.049], [-4.915, 4.382, -14.934], [2.248, 5.719, -14.744], [-2.054, 5.478, -13.686], [-0.06, 9.321, -13.613], [-5.887, 7.206, -13.602], [-3.804, 11.29, -13.558], [-4.4, 9.015, -12.748], [-1.9, 10.312, -12.654], [-4.038, 6.201, -12.58], [-1.072, 2.478, -12.573], [0.685, 6.576, -12.272], [-2.412, 7.923, -11.942], [-3.784, 3.827, -11.782], [-6.254, 5.18, -11.405], [-1.835, 5.252, -11.209], [1.427, 3.721, -11.205], [3.593, 7.571, -11.114], [0.318, 9.296, -10.946], [-4.676, 9.179, -10.396], [-5.334, 3.387, -9.916], [-2.349, 9.043, -9.834], [0.79, 1.974, -9.251], [-4.016, 6.246, -9.324], [-1.579, 1.899, -9.103], [-0.959, 5.777, -8.963], [1.483, 5.932, -8.879], [-1.835, 7.826, -7.748], [1.781, 3.91, -7.64], [-1.888, 3.866, -7.708], [1.955, 7.896, -7.611], [-5.913, 4.207, -7.629], [0.02, 7.888, -6.237], [-3.904, 3.971, -6.309], [-3.92, 7.805, -6.332], [-0.004, -0.031, -6.254], [-0.067, 3.899, -6.168], [-3.921, 1.96, -4.852], [-3.921, 5.881, -4.852], [-3.921, 9.802, -4.852], [0.0, 1.96, -4.852], [0.0, 5.881, -4.852], [1.96, 5.881, -3.465], [-1.96, 1.96, -3.465], [-1.96, 5.881, -3.465], [-1.96, 9.802, -3.465], [-5.881, 5.881, -3.465], [1.96, 7.841, -2.079], [-1.96, 3.921, -2.079], [-1.96, 7.841, -2.079], [-5.881, 3.921, -2.079], [1.96, 3.921, -2.079], [-3.921, 7.841, -0.693], [0.0, 0.0, -0.693], [0.0, 3.921, -0.693], [0.0, 7.841, -0.693], [-3.921, 3.921, -0.693], [-3.921, 9.802, 0.693], [0.0, 1.96, 0.693], [0.0, 5.881, 0.693], [-3.921, 1.96, 0.693], [-3.921, 5.881, 0.693], [-1.96, 5.881, 2.079], [-1.96, 9.802, 2.079], [-5.881, 5.881, 2.079], [1.96, 5.881, 2.079], [-1.96, 1.96, 2.079], [-1.96, 7.841, 3.465], [-5.881, 3.921, 3.465], [1.96, 3.921, 3.465], [1.96, 7.841, 3.465], [-1.96, 3.921, 3.465], [0.0, 3.921, 4.852], [0.0, 7.841, 4.852], [-3.921, 3.921, 4.852], [-3.921, 7.841, 4.852], [0.0, 0.0, 4.852], [-0.018, 5.867, 6.266], [-3.935, 1.957, 6.228], [-3.888, 5.884, 6.24], [-3.952, 9.812, 6.265], [0.03, 1.958, 6.223], [-1.946, 1.908, 7.567], [-5.842, 5.895, 7.613], [-1.974, 9.78, 7.635], [-1.967, 5.89, 7.69], [1.92, 5.895, 7.692], [-1.945, 3.829, 8.957], [-5.846, 3.921, 8.972], [1.803, 7.884, 9.068], [-5.752, 7.821, 9.062], [-1.948, 7.866, 9.09], [3.819, 7.699, 10.338], [0.056, 3.888, 10.333], [-3.809, 3.635, 10.494], [-0.101, 8.303, 10.627], [-3.802, 7.886, 10.615], [-0.78, 1.929, 11.522], [-0.597, 5.888, 11.517], [-5.768, 5.49, 11.618], [-2.981, 5.841, 11.885], [-3.449, 9.892, 11.967], [-0.768, 10.097, 12.217], [0.85, 4.235, 12.772], [0.627, 7.517, 12.88], [-2.526, 1.873, 13.096], [2.315, 5.992, 13.644], [-3.815, 4.045, 13.8], [-1.624, 8.301, 13.831], [0.214, 2.136, 13.89], [-1.475, 5.812, 14.044], [-1.885, 3.193, 14.888], [2.38, 8.317, 14.922], [-4.577, 7.004, 14.945], [-2.638, 10.997, 14.994], [0.346, 4.46, 15.015], [0.216, 7.159, 15.286], [2.019, 5.868, 16.083], [-3.805, 4.234, 16.24], [0.241, 2.357, 16.247], [-1.751, 7.969, 16.259], [3.538, 7.791, 17.354], [-2.809, 1.347, 17.654], [-1.408, 10.311, 17.555], [-3.744, 9.154, 17.608], [-3.669, 6.52, 17.613], [-1.007, 5.184, 17.55], [-5.874, 5.005, 17.71], [1.773, 3.815, 17.836], [2.084, 6.229, 18.94], [0.022, 2.099, 19.002], [-1.872, 8.036, 19.008], [-3.796, 4.226, 19.016], [0.167, 7.245, 20.358], [-1.955, 3.048, 20.408], [0.402, 4.502, 20.056], [2.467, 8.358, 20.55], [-4.717, 7.077, 20.468], [-2.876, 10.993, 20.245], [-1.961, 5.679, 20.344], [-0.34, 9.763, 20.533], [-1.931, 7.898, 21.778], [-3.738, 4.334, 21.787], [1.977, 5.964, 21.72], [0.162, 2.377, 21.723]]}, "structure_relaxed_in_r2scan": {"lattice_angstrom": [[3.921, 7.841, 0.0], [-7.841, 3.921, 0.0], [2.195, -2.936, 38.048]], "species": ["La", "Ir", "Ir", "Ir", "Ir", "Ir", "La", "Ir", "Ir", "Ir", "Ir", "Ir", "Si", "Si", "Si", "La", "La", "Ir", "Ir", "Ir", "Ge", "Ge", "Ge", "Ge", "Ir", "Ge", "Si", "Si", "La", "Si", "Si", "Si", "Ge", "Ge", "Ge", "Ge", "Ge", "Si", "Si", "Si", "Si", "Si", "Ge", "Ge", "Ge", "Ge", "Ge", "Si", "Si", "Si", "Si", "Si", "Ge", "Ge", "Ge", "Ge", "Ge", "Si", "Si", "Si", "Si", "Si", "Ge", "Ge", "Ge", "Ge", "Ge", "Si", "Si", "Si", "Si", "Si", "Ge", "Ge", "Ge", "Ge", "Ge", "Si", "Si", "Si", "Si", "Si", "Ge", "Ge", "Ge", "Ge", "Ge", "Si", "Si", "Si", "Si", "Si", "Ge", "Ge", "Ge", "Ge", "Ge", "Si", "Si", "Si", "Si", "Si", "Ge", "Ge", "La", "Ge", "Ge", "Ir", "Ir", "Ir", "Si", "Si", "Si", "Ge", "Si", "Ir", "Ir", "Ir", "La", "La", "Si", "Si", "Ir", "Ir", "Ir", "Ir", "Ir", "La", "Ir", "Ir", "Ir", "La", "Ir", "Ir", "Ir", "Ir", "Ir", "Ir", "Ir", "Ir", "Ir", "Ir", "La", "La", "Ir", "Ir", "Ir", "Ir", "Ir", "Ir"], "cartesian_positions_angstrom": [[-2.854, 8.163, -15.146], [0.432, 1.586, -15.243], [-0.182, 6.823, -14.964], [-0.093, 4.222, -15.093], [-2.428, 3.046, -15.251], [1.99, 8.295, -14.974], [-4.957, 4.241, -14.91], [2.241, 5.613, -14.662], [-2.103, 5.356, -13.689], [-0.062, 9.281, -13.597], [-5.992, 7.088, -13.578], [-3.813, 11.231, -13.457], [-4.493, 8.929, -12.686], [-1.922, 10.166, -12.574], [-4.123, 6.075, -12.551], [-1.076, 2.443, -12.577], [0.628, 6.641, -12.208], [-2.532, 7.779, -11.915], [-3.811, 3.732, -11.736], [-6.229, 5.195, -11.328], [-1.884, 5.219, -11.204], [1.325, 3.715, -11.198], [3.632, 7.526, -11.045], [0.582, 9.306, -10.68], [-4.773, 9.126, -10.332], [-5.347, 3.263, -9.905], [-2.433, 8.985, -9.881], [0.828, 1.992, -9.16], [-4.018, 6.16, -9.299], [-1.541, 1.954, -8.989], [-0.989, 5.788, -8.936], [1.43, 6.0, -8.866], [-1.872, 7.835, -7.759], [1.798, 3.94, -7.689], [-1.889, 3.906, -7.638], [1.949, 7.918, -7.575], [-5.906, 4.16, -7.634], [-0.007, 7.889, -6.233], [-3.913, 3.972, -6.267], [-3.927, 7.798, -6.324], [-0.003, -0.044, -6.244], [-0.027, 3.908, -6.162], [-3.921, 1.96, -4.852], [-3.921, 5.881, -4.852], [-3.921, 9.802, -4.852], [0.0, 1.96, -4.852], [0.0, 5.881, -4.852], [1.96, 5.881, -3.465], [-1.96, 1.96, -3.465], [-1.96, 5.881, -3.465], [-1.96, 9.802, -3.465], [-5.881, 5.881, -3.465], [1.96, 7.841, -2.079], [-1.96, 3.921, -2.079], [-1.96, 7.841, -2.079], [-5.881, 3.921, -2.079], [1.96, 3.921, -2.079], [-3.921, 7.841, -0.693], [0.0, 0.0, -0.693], [0.0, 3.921, -0.693], [0.0, 7.841, -0.693], [-3.921, 3.921, -0.693], [-3.921, 9.802, 0.693], [0.0, 1.96, 0.693], [0.0, 5.881, 0.693], [-3.921, 1.96, 0.693], [-3.921, 5.881, 0.693], [-1.96, 5.881, 2.079], [-1.96, 9.802, 2.079], [-5.881, 5.881, 2.079], [1.96, 5.881, 2.079], [-1.96, 1.96, 2.079], [-1.96, 7.841, 3.465], [-5.881, 3.921, 3.465], [1.96, 3.921, 3.465], [1.96, 7.841, 3.465], [-1.96, 3.921, 3.465], [0.0, 3.921, 4.852], [0.0, 7.841, 4.852], [-3.921, 3.921, 4.852], [-3.921, 7.841, 4.852], [0.0, 0.0, 4.852], [-0.031, 5.861, 6.257], [-3.926, 1.952, 6.22], [-3.896, 5.885, 6.232], [-3.957, 9.807, 6.264], [0.022, 1.961, 6.216], [-1.942, 1.912, 7.561], [-5.852, 5.903, 7.594], [-1.967, 9.754, 7.608], [-1.981, 5.887, 7.678], [1.904, 5.884, 7.677], [-1.947, 3.836, 8.949], [-5.809, 3.905, 8.909], [1.804, 7.874, 9.042], [-5.768, 7.824, 9.077], [-1.967, 7.85, 9.095], [3.867, 7.661, 10.236], [0.03, 3.82, 10.356], [-3.828, 3.638, 10.444], [-0.099, 8.315, 10.572], [-3.82, 7.902, 10.652], [-0.75, 1.813, 11.432], [-0.638, 5.89, 11.485], [-5.762, 5.527, 11.509], [-2.976, 5.815, 11.962], [-3.422, 9.935, 11.928], [-0.766, 10.089, 12.14], [1.036, 4.532, 12.694], [0.55, 7.508, 12.824], [-2.504, 1.85, 12.95], [2.42, 6.22, 13.642], [-3.819, 4.012, 13.725], [-1.603, 8.413, 13.823], [0.358, 2.353, 13.718], [-1.576, 5.938, 14.276], [-1.752, 3.269, 14.568], [2.347, 8.402, 14.859], [-4.563, 7.096, 14.891], [-2.632, 11.151, 14.969], [0.383, 4.594, 14.915], [0.248, 7.26, 15.286], [2.042, 5.952, 16.08], [-3.688, 4.47, 16.082], [0.289, 2.49, 16.144], [-1.718, 8.101, 16.244], [3.598, 7.943, 17.302], [-2.756, 1.517, 17.557], [-1.347, 10.486, 17.503], [-3.663, 9.309, 17.537], [-3.63, 6.715, 17.611], [-1.019, 5.232, 17.482], [-5.745, 5.178, 17.561], [1.844, 3.947, 17.805], [2.208, 6.343, 18.942], [0.085, 2.232, 18.864], [-1.805, 8.189, 18.981], [-3.745, 4.368, 18.97], [0.256, 7.368, 20.316], [-1.849, 3.188, 20.335], [0.484, 4.635, 19.945], [2.6, 8.493, 20.474], [-4.626, 7.219, 20.425], [-2.736, 11.161, 20.141], [-1.842, 5.809, 20.272], [-0.237, 9.893, 20.479], [-1.882, 8.05, 21.688], [-3.672, 4.488, 21.674], [2.107, 6.096, 21.651], [0.259, 2.524, 21.638]]}}], "notes_on_the_results": {"notes": ["in all of its cells the two crystals have mixed, so the interface isn't abrupt: the barrier there is that of the mixed layer found, and not of the contact's own crystal and face, and the interface energy includes the heat of that reaction, as far as this thin cell and short search let it go", "the search could add or remove atoms at the chemical potentials given, as if from a reservoir, and the interface energy includes what that gained; had the two crystals been their only source, with pure elements left over, the same cells would give −0.95 J/m², or less if those elements reacted in turn"]}, "run_times": ["structure search with the learned potential PET-MAD, 4 runs (150 to 195 atoms): 827 to 1,133 s each on 16 vCPUs (AMD EPYC).", "r²SCAN relaxation in our DFT code, 2 runs (150 to 155 atoms): 388 to 1,455 s each on 16 vCPUs (AMD EPYC, Intel Xeon).", "r²SCAN single point in our DFT code (155 atoms): 1,147 s on 16 vCPUs (AMD EPYC).", "r²SCAN single point in our DFT code (150 atoms): 223 s on 16 vCPUs (AMD EPYC)."]}